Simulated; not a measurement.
{"formula": "MgMn3Ru3P4", "space_group": "P-6m2", "property": "plasma frequency and Fermi velocity", "method": {"name": "r²SCAN", "program": "The DFT code and BoltzTraP2 26.3.1", "known_error": "In our tests on 28 metals, its plasma frequencies missed the measured ones by 13% in the median and were mostly too high, most of all in the magnets Fe and FeSn, at 1.7 and 2.6 times the measured."}, "notes": ["BoltzTraP2 interpolated the bands from 407 irreducible k-points. The sums over the Fermi surface are at 300 K, without spin–orbit coupling. The plasma frequency is Drude's, unscreened. All electrons are taken to have one mean free path λ, which isn't calculated. Correlations that make electrons heavier are left out.", "These are the figures of the magnetic order that is given, and can change much with that order.", "The remaining notes are on the crystal's structure and ground state.", "r²SCAN can give a metal moments that are too large, or that the real one lacks, and can choose the wrong order."], "structure": {"cell": {"a": 7.162, "c": 3.35}, "sites": [["Mg", "1a", 0, 0, 0], ["Mn", "3j", 0.5428, 0.4572, 0], ["Ru", "3k", 0.1986, 0.8014, 0.5], ["P", "1c", "1/3", "2/3", 0], ["P", "3k", 0.8237, 0.1763, 0.5]], "relaxed_in": "r²SCAN", "starting_structure": "a calculated one from the Open Quantum Materials Database"}, "values": {"plasma_frequency_eV": 2.13, "rms_fermi_velocity_1e5_m_per_s": 2.09, "resistivity_times_mean_free_path_1e-16_ohm_m2": 27.3, "lowest_plasma_frequency_eV": 1.89, "highest_plasma_frequency_eV": 2.55, "resistivity_times_mean_free_path_along_best_axis_1e-16_ohm_m2": 21.1, "resistivity_times_mean_free_path_along_worst_axis_1e-16_ohm_m2": 32.0}, "ground_state": {"method": "r²SCAN", "program": "dft", "energy_above_hull_meV_per_atom": 21, "magnetic_order": "antiferromagnetic"}, "notes_on_the_results": {"notes": ["The plasma frequency is 1.89 eV in the ab plane and 2.55 along c, with a root mean square of 2.13. On their own k-mesh, these sums have 0.54 states per eV and atom at the Fermi level.", "The resistivity times λ is 32.0 × 10⁻¹⁶ Ω m² in the ab plane and 21.1 along c, with a harmonic mean of 27.3."]}, "run_times": {"this_property": ["r²SCAN single point with band energies, 7 runs (22 atoms, 392 k-points, spin-polarised): from 38 s (bands at 32 k-points) to 3.3 min (bands at 320 k-points) on 16 vCPUs (AMD EPYC), summing to 15 min.", "BoltzTraP2, band interpolation and Boltzmann transport, 4 runs (22 atoms, 14 bands): from 5 s (32 irreducible k-points) to 6 s (407 irreducible k-points) on 4 vCPUs (AMD EPYC), summing to 22 s.", "Together these used 3.9 vCPU-hours."]}}